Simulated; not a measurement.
{"formula": "SrCa2VCl8", "space_group": "P2/m", "property": "refractive index and optical absorption", "method": {"name": "r²SCAN+U+rVV10 by independent particles, moved to HSE06's gap, without excitons, local fields, phonons or spin–orbit coupling", "program": "dft", "known_error": "We have no test on magnets, and in our tests on 54 other crystals with direct gaps over 1.2 eV, it missed the refractive index measured below the gap by 3% on average."}, "notes": ["In a magnet one shift for all transitions is crude, and those within an ion's own shell, which colour many such crystals, are missing.", "The onsets share the error of HSE06's gap. In our tests on 44 magnetic insulators of 3d metals, HSE06 missed the measured gap, mostly an edge of absorption, by 0.7 eV on average, and was usually too wide.", "The remaining notes are on the crystal's structure and ground state.", "In our tests on five chlorides and bromides, the gap in r²SCAN with a U was up to 1.5 eV too narrow.", "r²SCAN+U+rVV10 can choose the wrong magnetic order, or give one to a crystal that really has none."], "caution": "The crystal's structure or ground state is in some doubt; see the notes after the results.", "structure": {"cell": {"a": 6.116, "b": 8.2, "c": 6.373, "beta": 90.21}, "sites": [["Sr", "1a", 0, 0, 0], ["Ca", "2l", 0.5, 0.2621, 0.5], ["V", "1b", 0, 0.5, 0], ["Cl", "2m", 0.267, 0, 0.6386], ["Cl", "2n", 0.2457, 0.5, 0.6766], ["Cl", "4o", 0.2349, 0.2793, 0.1554]], "relaxed_in": "r²SCAN+U+rVV10 (U = 1 eV on V)", "starting_structure": "a calculated one from the Alexandria database"}, "values": {"refractive_index_at_long_wavelengths": 1.7, "electronic_permittivity": 2.88, "refractive_index_at_589_nm": 1.72, "refractive_index_at_589_nm_by_polarisation": {"nearly perpendicular to the bc plane": 1.71, "at 3° from c": 1.71, "along b": 1.73}, "birefringence_at_long_wavelengths": 0.023, "birefringence_at_589_nm": 0.024, "abbe_number": 46, "onset_of_direct_absorption_at_1_per_μm_eV": 5.37, "onset_above_band_gap_eV": 1.03, "onset_of_direct_absorption_at_10_per_μm_eV": 7.14, "direct_absorption_at_589_nm_per_μm": 0, "efficiency_of_an_ideal_solar_cell_0.5_μm_thick_by_direct_absorption_percent": 0.0}, "ground_state": {"method": "r²SCAN+U+rVV10", "program": "dft", "energy_above_hull_meV_per_atom": 50, "magnetic_order": "antiferromagnetic", "kind_of_order_is_decided_in_this_method": false}, "notes_on_the_results": {"notes": ["Every transition is moved up by 1.11 eV, which makes the least direct gap 4.38 eV, as in HSE06. The band gap in HSE06 is 4.34 eV, and without phonons nothing is absorbed between the two.", "The transition across r²SCAN+U+rVV10's least direct gap is forbidden or nearly so: its Kane energy 2|p|²/m is under 0.01 eV. The first transition at that point whose mean Kane energy is 1 eV or more lies 2.83 eV higher.", "Direct absorption that is under 1 per μm, but can still matter in a thick piece, begins at the least direct gap of 4.38 eV.", "Some polarisation reaches 1 per μm at 5.16 eV, and at 5.51 eV all of them do, a spread of 0.35 eV. The first polarisation lies at 41° from c and the last at 40° from a, 89° apart. In between, the strongest absorption falls back to 0.88 per μm, at 5.25 eV.", "Up to 11 eV, the mean ε₂, smoothed by 0.1 eV, has peaks of 4.0 at 9.0 eV and 4.4 at 10.4 eV.", "The remaining notes are on the crystal's structure and ground state.", "The magnetic order is undecided, since the lowest states are too close to rank with confidence.", "The gap depends on the order: in r²SCAN+U+rVV10 and on the same k-points, another state, with a net moment of 3.0 μB per formula unit, has a gap that is 0.19 eV narrower."]}, "run_times": {"this_property": ["HSE06 single point with band energies (24 atoms, 12 k-points, bands at 4 k-points, spin-polarised): 2.0 min on 16 vCPUs (Intel Xeon).", "r²SCAN+U+rVV10 single point with independent-particle optics (24 atoms, 54 k-points, 254 bands, k·p interpolation between the k-points, spin-polarised): 2.5 min on 16 vCPUs (Intel Xeon).", "r²SCAN+U+rVV10 single point with independent-particle optics (24 atoms, 54 k-points, 1 k-point for the optics, 90 empty bands, spin-polarised): 75 s on 16 vCPUs (Intel Xeon).", "Together these used 92 vCPU-minutes."]}}